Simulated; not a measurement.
{"formula": "Mg3Sn4", "space_group": "R-3m", "property": "electric field gradients and quadrupole couplings", "method": {"name": "r²SCAN", "program": "dft", "known_error": "In our tests on 74 crystals, 83 quadrupole couplings of various elements lay typically 10% from the measured ones, and within 25% four times in five, though small ones can be far off."}, "notes": ["The gradients are for atoms at rest. Vzz is the tensor's principal value of largest size. A coupling is the size of eQVzz/h, for the isotope's tabulated quadrupole moment Q (Stone, IAEA, INDC(NDS)-0833, 2021). A site's number counts its element's sites in the structure's order.", "Spin–orbit coupling is left out, which can move the gradients at and beside Sn. In our tests it moved some heavy elements' by next to nothing, and Bi's in Bi₂Se₃ by over half.", "The remaining notes are on the crystal's structure and ground state.", "r²SCAN puts grey tin, the reference for Sn, about 0.1 eV per atom too far below white tin, the metal (against the real difference in Mehl et al., arXiv:2010.07168). So a metal's formation energy can be about 0.1 eV too high for each Sn atom, as our fit to measured intermetallics also finds, with a wide scatter. That changes its energy above the hull only where elemental Sn is a competing phase."], "caution": "Some of these results are doubtful; see the notes after them.", "values": {"sites": {"Mg1": {"Vzz_1e21_V_per_m2": 0.12, "asymmetry": 0.0, "Vzz_axis": "along c (towards a neighbouring Sn)", "isotope": "25Mg", "quadrupole_coupling_size_MHz": 0.582, "highest_NQR_line_MHz": 0.174}, "Mg2": {"Vzz_1e21_V_per_m2": -0.09, "asymmetry": 0.0, "Vzz_axis": "along c (towards a neighbouring Sn)", "isotope": "25Mg", "quadrupole_coupling_size_MHz": 0.439, "highest_NQR_line_MHz": 0.132}, "Sn1": {"Vzz_1e21_V_per_m2": -5.88, "asymmetry": 0.0}, "Sn2": {"Vzz_1e21_V_per_m2": 4.65, "asymmetry": 0.0}}}, "structure": {"cell": {"a": 5.028, "c": 24.267}, "sites": [["Mg", "3a", 0, 0, 0], ["Mg", "6c", 0, 0, 0.2526], ["Sn", "6c", 0, 0, 0.1296], ["Sn", "6c", 0, 0, 0.3803]], "relaxed_in": "r²SCAN", "starting_structure": "a calculated one from the Alexandria database"}, "ground_state": {"method": "r²SCAN", "program": "dft", "energy_above_hull_meV_per_atom": 153, "magnetic_order": "none"}, "notes_on_the_results": {"notes": ["At Mg1, a coarser mesh of k-points changes the gradient by 7%.", "At Sn1 and Sn2, a coarser mesh of k-points may change the gradient by up to a quarter, or by 0.04 × 10²¹ V/m² where it is small."]}, "run_times": {"this_property": ["r²SCAN single point with electric field gradients, 2 runs (7 atoms): 7 s (1,323 k-points) and 11 s (2,560 k-points) on 16 vCPUs (AMD EPYC)."]}}